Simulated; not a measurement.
{"step": "HCOOH* + F* → HCOO* + HF*", "covered_by": "F*, 12 in the cell, or 11.6 a nm²", "face": "Ir(111)", "about": "Part of a network of reactions for the thermal atomic layer deposition of Ir on itself. The slab was cut from the crystal at rev-vdW-DF2's lattice (a = 3.859 Å), and is 11.1 Å thick, with its lowest 67% of atoms held. In rev-vdW-DF2's tests of this slab with Cl, CO and an adatom, a finer k-mesh than the energies' moved an energy of adsorption by up to 0.02 eV (1.0%), a wider cell (where the site was the same) by 0.05 eV (2.3%), and more held layers by 0.06 eV (2.9%), where the percentages are of those energies' mean size.", "method": "Plane-wave PAW DFT in our DFT code. rev-vdW-DF2 made the structures and vibrations, from starts that learned potentials proposed, and r²SCAN+rVV10, optB88-vdW and RPBE are single points on those structures. optB88-vdW is close kin to rev-vdW-DF2, so their agreement shows little. RPBE has no dispersion, so it binds large fragments too weakly, to the slab and to each other. A star marks what is adsorbed. Energies are electronic, with no zero-point energy unless they say so. PET-MAD ran with D3 dispersion. The slab is Ir96, with its lowest 64 atoms held, in a cell of 1.03 nm² by 27.5 Å, with a dipole correction. Its k-mesh is 2×2 shifted for structures and 3×3 shifted for energies, which are extrapolated from a Gaussian smearing of 0.2 eV. Each energy had a search for lower electronic states. rev-vdW-DF2's also tested for a magnet, and the other methods have spin only where it found one. In a bond or a structure the slab's atoms are marked (s) and the layer's (l), and z is from the slab's highest atom under the layer alone. Atoms count as bonded within 1.22 times the sum of their covalent radii plus 0.1 Å, and hollows of different stacking aren't told apart. Wavenumbers are with the slab held still, so by the reduced mass the stretch of a bond to one of its atoms is too low, by up to about half where that atom is much the lighter. The layer is held still too, so the stretch of a heavy atom's bond to one of its light atoms can be several times too low. The layer's copies are spectators, and whatever the equation names is added to them. Every structure has that same count, which stay whole on the slab but are arranged anew, and its energy is taken against the layer alone, as its own search arranged it, which needn't be the lowest way. What is added can squeeze the spectators into the rest of a small cell, which can cost more than on a wide face at this coverage. Only a metal atom that is added, bare or in a complex, may bond to spectators, and not if one of its ligands is their like. Any other bond to one counts as another species, and so as another step. Whether such a layer would form, or last at a process's temperature, isn't tested here. Each reactant and product is at its lowest found, in a cell of its own with the whole layer.", "the_layer_alone_in_rev-vdW-DF2": {"copies_by_their_bonds": {"F to 1 Ir": 12}}, "search": "The learned potential PET-MAD began 18 scans and 40 guesses with the bonds half made, tried tops in 64 further arrangements of the spectators, and refined the lowest. DFT tried 1 of its lowest paths, and a lower one may exist. Moves between sites, of the spectators too, are taken to be faster than the step.", "known_errors": ["Against 15 barriers of small molecules on Ru, Rh, Ir and NiAl, derived from measurements (three are those of functionals that match molecular beams, one of them RPBE), the mean absolute error was 0.41 eV (46% of the mean size) in rev-vdW-DF2, 0.50 (55%) in r²SCAN+rVV10, 0.35 (39%) in optB88-vdW and 0.16 (18%) in RPBE. On average rev-vdW-DF2 put the 7 from the gas 0.56 eV (77%) too low, the 5 splittings on the surface 0.29 eV (31%) too low and the 3 recombinations 0.28 eV (22%) too high. In rev-vdW-DF2, 29 differences between them of over 0.2 eV (0.87 on average) were 58% off, and 86% had the right sign. So rev-vdW-DF2 missed our pass mark (0.2 eV and 25%, with differences under 50% off and 85% right in sign). RPBE met it. Trends between faces are barely tested. No measured case had a halogen, a precursor or a large ligand, or was on Mo or a silicide.", "That check is of clean faces. Among spectators only two values were checked, water's binding among O on Ru and CO's barrier to burning among O on Rh (with 0.44 of a layer, against the measured 0.5), and the mean absolute error was 0.18 eV (20% of the mean size) in rev-vdW-DF2, 0.33 (37%) in r²SCAN+rVV10, 0.18 (21%) in optB88-vdW and 0.27 (30%) in RPBE. These are too few for a pass.", "A lower arrangement may exist. A fragment that is no step's reactant has seldom had such a start.", "Of 161 random states and tops on covered faces, a search twice as long from another seed found one lower by over 0.1 eV for 29 (18%), by 1.12 eV at most, and only a higher one for 25. It found one for 1 of the 2 that had none.", "In 14 random cases with no spin in the narrower cells, VASP's r²SCAN+rVV10 gave the saddles' heights over their two ends within 0.008 eV of this program's on average (1.0% of their mean size), and 0.04 eV at worst."], "outcome": "On the lowest proposed path DFT couldn't converge this step's saddle, so the barrier is only an estimate, which may be too high or too low. The top is no stationary point: DFT relaxed it with its reacting coordinates held where PET-MAD's path was highest, and with springs on any other bond within the adsorbate that was about to part. ", "top_above_the_reactants_eV": {"clean": {"rev-vdW-DF2": -0.19, "r²SCAN+rVV10": -0.26, "optB88-vdW": -0.2, "RPBE": -0.06}}, "in_rev-vdW-DF2": {"apart": {"HCOOH*": "O to 1 Ir", "F*": "F to 1 Ir", "HCOO*": "O to 1 Ir (×2)"}, "at_the_top": {"bonds_to_the_slab_Å": {"O1–Ir(s)": [2.15, 2.22], "F6–Ir(s)": [2.2]}, "own_bonds_Å": {"O1–C2": 1.39, "C2–H3": 1.1, "C2–O4": 1.2, "H5–F6": 0.96}, "bader_charge_e": -0.27, "bader_charges_e": {"O1": -0.97, "C2": 1.51, "H3": 0.16, "O4": -1.07, "H5": 0.74, "F6": -0.65}, "work_function_eV": {"the_layer_alone": 8.29, "with_it": 7.62}, "wavenumbers_cm-1": "544i 73 109 141 180 182 209 254 292 325 679 823 888 948 1282 1728 2991 3364", "to_the_nearest_spectators_Å": ["H5–F(l) 1.87", "F6–F(l) 2.71", "F6–F(l) 2.75"], "structure_Å": "O1 0.00 0.00 1.56; C2 -0.32 0.12 2.91; H3 0.16 -0.68 3.50; O4 -1.00 1.02 3.31; H5 -1.58 2.72 2.49; F6 -2.40 3.13 2.19; Ir(s) 0.21 -1.51 -0.06; Ir(s) -1.13 0.83 -0.08; Ir(s) -2.49 3.18 -0.01; F(l) 0.17 3.08 1.92; F(l) -3.82 0.84 1.90; F(l) -1.15 5.56 1.89"}}, "notes": ["Where a top lies below the reactants or the products, the barrier is only the rise to the higher of those."], "run_times": ["a search for a fragment's layers with the learned potential PET-MAD (118 atoms): 2,085 s on 16 vCPUs (AMD EPYC).", "anneals by molecular dynamics, and relaxations with a learned potential, and not DFT (108 atoms): 127 s on one shared H100.", "relaxations with a learned potential, and not DFT (108 atoms): 1 s on one shared H100.", "rev-vdW-DF2 relaxation of a slab in our DFT code, 4 runs (108 atoms): 71 to 156 s each on 16 vCPUs (AMD EPYC).", "rev-vdW-DF2 single point on a slab in our DFT code, with a search for lower electronic states, 3 runs (108 to 114 atoms): 63 to 1,445 s each on 16 vCPUs (AMD EPYC, Intel Xeon).", "a search for a fragment's poses with the learned potential PET-MAD (101 atoms): 772 s on 16 vCPUs (AMD EPYC).", "a search for a step's saddles with the learned potential PET-MAD, 2 runs (102 to 114 atoms): 1,339 to 3,325 s each on 16 vCPUs (AMD EPYC, Intel Xeon).", "a search for a fragment's poses among spectators with the learned potential PET-MAD (113 atoms): 661 s on 16 vCPUs (Intel Xeon).", "rev-vdW-DF2 search for a saddle and its ends in our DFT code, with the learned potential PET-MAD choosing the steps (114 atoms): 3,088 s on 16 vCPUs (Intel Xeon).", "r²SCAN+rVV10 single point on a slab in our DFT code, with a search for lower electronic states, 2 runs (108 to 114 atoms): 305 to 1,745 s each on 16 vCPUs (AMD EPYC, Intel Xeon).", "optB88-vdW single point on a slab in our DFT code, with a search for lower electronic states, 2 runs (108 to 114 atoms): 67 to 116 s each on 16 vCPUs (AMD EPYC, Intel Xeon).", "RPBE single point on a slab in our DFT code, with a search for lower electronic states, 2 runs (108 to 114 atoms): 52 to 169 s each on 16 vCPUs (AMD EPYC, Intel Xeon).", "rev-vdW-DF2 force constants of an adsorbate by finite differences in our DFT code (114 atoms): 2,152 s on 16 vCPUs (Intel Xeon)."]}